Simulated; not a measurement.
{"formula": "BeSe", "space_group": "P6_3mc", "property": "point defect", "of": {"defect": "Al on Be's site"}, "method": {"name": "HSE06 supercell at one k-point, with the atoms held where r²SCAN left them after a search in PBEsol, and corrected for its size", "program": "VASP 6.6.1, with our DFT code for the band gap and the permittivities, and pydefect 0.10.1 for the correction"}, "notes": ["Charges from +1 to −1 were calculated, in a supercell of 56 atoms whose images lie 9.6 Å apart. There, at one mean-value k-point, away from Γ, VASP relaxed twelve defect structures with PBEsol, and then, with r²SCAN, the best at each charge that the defect held. A relaxation stops, often at its first step in the second functional, once it is predicted to gain under 4 meV more in the first or 8 meV in the second, and that gain is counted. One that runs out of steps may have up to 50 meV left. The size correction (after Kumagai and Oba) uses a static permittivity of 7.3 to 7.7 by axis.", "Only the nearest neighbours are listed, so longer bonds may be left out.", "The remaining notes are on the crystal's structure and ground state.", "The gap in r²SCAN is typically 20 to 30% too narrow, by our tests."], "caution": "Some of these results are doubtful; see the notes after them.", "values": {"host_band_gap_eV": 4.12, "stable_charges": [1, -1], "transition_levels": [{"charges": "+1/-1", "above_valence_band_eV": 3.39, "below_conduction_band_eV": 0.73}]}, "structure": {"cell": {"a": 3.64, "c": 6.004}, "sites": [["Be", "2b", "1/3", "2/3", 0], ["Se", "2b", "1/3", "2/3", 0.3738]], "relaxed_in": "r²SCAN", "starting_structure": "a calculated one from the Alexandria database"}, "ground_state": {"method": "r²SCAN", "program": "our DFT code", "energy_above_hull_meV_per_atom": 7, "magnetic_order": "none"}, "notes_on_the_results": {"notes": ["VASP then ran HSE06 on four of the defect's structures and on the perfect cell, with the atoms held. Those are the states that were stable in r²SCAN or might become so, and the hybrid hasn't tested any other charge. The valence-band top is the perfect cell's highest level, moved by r²SCAN's step from its k-point to the true top, and the gap of 4.1 eV is HSE06's by our DFT code.", "As the Fermi level rises through the gap, the defect's charge goes from +1 to −1. (+1/−1) lies 3.39 eV above the valence-band top and 0.73 eV below the conduction-band bottom. It takes more than one electron at once (negative U), and there the charge 0 lies 0.11 eV higher.", "Counting from the valence-band top, the study from r²SCAN's energies, in the same gap, has (+1/0) at 3.36 eV; (0/−1) at 3.48 eV. That study's energy at a charge of 0 isn't plain r²SCAN's, whose self-interaction tends to spread a carrier. The trapped electron's energy is taken from its orbital, as calculated in the same structure without that carrier. Not all of that study's levels are settled.", "At a charge of +1, it has 4 Se at 2.35 Å, where Be had 4 Se at 2.24 Å. At a charge of −1, it has 3 Se at 2.39 Å and 2 Be at 2.47 Å, where Be had 4 Se at 2.24 Å (of which 1 Se is now 3.24 Å away), and lies 1.1 Å off the site.", "With self-interaction taken out, the study in r²SCAN traps an electron 0.76 eV from the conduction-band bottom, at a charge of 0. Methods can differ by half an eV or more on such a carrier, even on one structure.", "HSE06 often makes so wide a gap too narrow, by a few tenths of an eV or, in the widest, by over 2 eV, so levels may lie further from one edge or both than is given, and one just inside the true gap may be missed.", "The remaining notes are on the crystal's structure and ground state.", "The crystal lies 7 meV per atom above another structure of this formula, one from the Materials Project in space group F-43m."], "on_the_method": {"known_error": "Twenty donors' levels were 0.13 eV from measured ones on average, but the eight deeper than 0.1 eV were 0.3 off and the worst 1.2."}}, "run_times": {"this_property": ["Our DFT code, r²SCAN single point (4 atoms, 196 k-points): 4 s on 4 vCPUs (Intel Xeon).", "Our DFT code, HSE06 single point with band energies (4 atoms, 75 k-points, bands at 4 k-points): 7 s on 16 vCPUs (AMD EPYC).", "Our DFT code, r²SCAN single point with band energies (4 atoms, 320 k-points, bands at 4 k-points): 4 s on 4 vCPUs (Intel Xeon).", "Our DFT code, r²SCAN DFPT Γ-point phonons, permittivity and Born charges with their ground state (4 atoms, 196 k-points, further k-points of its own for the field's response): 19 s on 4 vCPUs (AMD EPYC).", "pydefect, finite-size charge corrections, 20 runs: 1 to 3 s each on 4 vCPUs, summing to 43 s.", "Its runs, timed or not, include those on the perfect crystal, and the semilocal search for the defect's structures."]}}